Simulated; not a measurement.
{"formula": "CsKRuO4", "space_group": "P2_1/m", "property": "magnetic ordering temperature, exchange couplings and magnons", "method": {"name": "r²SCAN fit to collinear orders' energies, with a classical Monte Carlo", "program": "The DFT code and UppASD 6.0.2", "known_error": "On insulators in our tests, it came within a quarter of the measured ordering temperature for 8 of 17, and was mostly too high."}, "notes": ["These values belong to the calculated collinear order, which may well not be the real one, and another order would have others.", "The couplings are from the energies of collinear orders, with the relaxed crystal held. 16 runs were made, in cells of up to 28 atoms. The k-meshes have 18 to 36 points.", "The model leaves out anisotropy, which can hold a collinear order against a small gain.", "The Curie–Weiss temperature is much rougher than an ordering temperature, and can have the wrong sign where couplings compete.", "A coupling's neighbours are the number of such pairs that an atom of its first site has, on average.", "With the same couplings, quantum spins S would have mean-field and Curie–Weiss temperatures (S + 1)/S times as large as these classical ones.", "The remaining notes are on the crystal's structure and ground state.", "r²SCAN can choose the wrong magnetic order, or give one to a crystal that really has none."], "caution": "Some of these results are doubtful; see the notes after them.", "structure": {"cell": {"a": 5.563, "b": 6.208, "c": 8.394, "beta": 104.15}, "sites": [["Cs", "2e", 0.1654, 0.25, 0.1216], ["K", "2e", 0.7886, 0.25, 0.4718], ["Ru", "2e", 0.4032, 0.25, 0.7324], ["O", "2e", 0.3009, 0.25, 0.5116], ["O", "2e", 0.7309, 0.25, 0.7816], ["O", "4f", 0.285, 0.0121, 0.7996]], "relaxed_in": "r²SCAN", "starting_structure": "a calculated one from the Alexandria database"}, "values": {"neel_temperature_K": null, "mean_field_temperature_K": null, "curie_weiss_temperature_K": -12, "model_keeps_the_order": false, "magnon_bandwidth_meV": null, "mean_spins_with_what_they_induce_μB": {"Ru": 2.0}, "chief_couplings": [{"pair": "Ru–Ru", "distance_Å": 5.3, "neighbours": 2, "spins": "half opposed", "J_meV": -0.56}, {"pair": "Ru–Ru", "distance_Å": 5.35, "neighbours": 2, "spins": "half opposed", "J_meV": 0.12}, {"pair": "Ru–Ru", "distance_Å": 5.56, "neighbours": 2, "spins": "opposed", "J_meV": -0.11}, {"pair": "Ru–Ru", "distance_Å": 6.04, "neighbours": 2, "spins": "half opposed", "J_meV": -0.29}, {"pair": "Ru–Ru", "distance_Å": 6.21, "neighbours": 2, "spins": "opposed", "J_meV": -0.58}, {"pair": "Ru–Ru", "distance_Å": 7.7, "neighbours": 2, "spins": "half opposed", "J_meV": -0.07}, {"pair": "Ru–Ru", "distance_Å": 8.34, "neighbours": 4, "spins": "parallel", "J_meV": -0.01}]}, "ground_state": {"method": "r²SCAN", "program": "dft", "energy_above_hull_meV_per_atom": 27, "magnetic_order": "antiferromagnetic"}, "notes_on_the_results": {"notes": ["They are fitted to E = −Σ J e·e over pairs of unit vectors, so a positive J favours parallel spins. There are 7 couplings, out to 8.3 Å, which take in those of longer bonds. The fit has no separate term for one bond within that reach, at 7.73 Å, so its coupling is either missing or taken in by others. The fit misses the energies by 0.01 meV per spin, where those energies span 2.3 meV per spin.", "All of one atom's couplings add up to: Ru +1.32 meV. In such a sum each counts as positive where it favours this order. In the model, parallel spins lie 2.2 meV per spin above this order, with the structure held.", "Cooled in UppASD, the model ends in a spiral or canted state, 0.05 meV per spin below this order. That gain is 7.4% of the cooled state's energy. In that state the Ru–Ru pairs at 5.30 Å that are parallel in this order have a mean cosine of +0.26, and the Ru–Ru pairs at 5.35 Å that are opposed in this order have a mean cosine of +0.55.", "In a classical Monte Carlo (UppASD) the cooled state orders at 1.6 K, against 5.5 K in mean field. Since that state isn't the collinear order that was calculated, neither of its temperatures is given as a value.", "The remaining notes are on the crystal's structure and ground state.", "Without a U, the gap in r²SCAN of a compound with moments on an open d shell can be several times too narrow.", "The ground state leaves out spin–orbit coupling, which is strong on Ru, and can change or remove the moments, and with them the order and any gap."]}, "run_times": {"this_property": ["r²SCAN single point, 14 runs (28 atoms, spin-polarised): from 6 s to 17 s (both of those: 18 k-points) on 16 vCPUs, summing to 1.9 min.", "r²SCAN single point, 2 runs (14 atoms, 36 k-points, spin-polarised): 9 to 12 s each on 4 vCPUs (AMD EPYC).", "UppASD, classical Heisenberg Monte Carlo temperature scan with the model's ground state (4 spins and 32 couplings per cell, supercells of some thousands of spins): 64 s on 16 vCPUs (Intel Xeon).", "Together these used 49 vCPU-minutes."]}}